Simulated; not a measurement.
{"formula": "AuSn2P", "space_group": "R-3m", "property": "optical response and colour of a metal", "method": {"name": "r²SCAN", "program": "dft", "known_error": "In our tests on 21 metals, its reflectance near 633 nm missed the measured one by 4 percentage points in the median, but by 19 to 28 in copper, TiN and AuAl₂, and in an earlier test by 38 in VN."}, "notes": ["The spectrum is that of independent particles, without local fields or spin–orbit coupling. The free electrons' damping isn't calculated, but taken as 0.1 eV. The transitions between bands are smeared by 0.1 eV, and their lifetimes, which would smooth peaks and dips, are left out.", "A reflectance is a flat surface's at normal incidence, and the colour is that of its mirror reflection in daylight. They and ε are means over polarisations. The film is free-standing and has that mean ε, and the sunlight is AM1.5G. The sphere is far smaller than the wavelength, and a value for a range is a mean over photon energy.", "r²SCAN puts the filled d bands of Au too high, so any transitions from them begin too low, in a true metal by some tenths of an eV.", "The lowest plasmon is taken as the first energy at which ε₁ rises through zero with an ε₂ under 2, or under 5 if that zero is sharp. The strongest peak of energy loss can lie far higher. Over 8 eV ε₁ often grazes zero, so the plasmon can be many eV wide, and another zero could have counted. Its energy hasn't been tested against measurement."], "values": {"unscreened_plasma_energy_of_free_electrons_eV": 7.3, "least_unscreened_plasma_energy_over_polarisations_eV": 7.23, "polarisation_of_plasmon_and_onset": "none, as they are those of the mean ε", "lowest_plasmon_eV": 15.63, "interband_onset_eV": null, "reflectance_percent": {"450 nm": 76, "550 nm": 72, "633 nm": 75, "650 nm": 75}, "permittivity_at_633_nm": {"ε1": -21, "ε2": 27}, "interband_ε2": {"0.5 eV": 65, "0.75 eV": 74, "1 eV": 68, "1.25 eV": 54, "1.5 eV": 37, "2 eV": 25, "3 eV": 12, "5 eV": 4.7}, "plasmonic_quality_−ε1/ε2_at_633_nm": 0.79, "colour_CIELAB": {"L*": 89, "a*": 2, "b*": -1, "C*": 2}, "sunlight_absorbed_by_an_opaque_piece_percent": 23, "daylight_through_a_10_nm_film_percent": 15, "width_of_hyperbolic_range_eV": 0.0, "absorption_of_a_small_sphere_in_water_um2_per_um3": {"400 to 700 nm": 9.2, "700 to 1350 nm": 2.2}, "mean_interband_ε2_from_800_to_2500_nm": 61}, "structure": {"cell": {"a": 3.847, "c": 20.741}, "sites": [["Au", "3a", 0, 0, 0], ["Sn", "6c", 0, 0, 0.2466], ["P", "3b", 0, 0, 0.5]], "relaxed_in": "r²SCAN", "starting_structure": "a calculated one from the Alexandria database"}, "ground_state": {"method": "r²SCAN", "program": "dft", "energy_above_hull_meV_per_atom": 35, "magnetic_order": "none"}, "notes_on_the_results": {"notes": ["The free electrons' plasma energy is 7.30 eV (7.2 across c and 7.4 along c). With the transitions between bands, the lowest plasmon lies at 15.63 eV, where the mean ε₁ rises through zero and ε₂, with the free electrons' part, is 0.55.", "Up to 8 eV, the mean ε₂ of the transitions between bands has a local peak of 79 at 0.8 eV. It is already over 1 at 0.3 eV, the lowest energy that is looked at, so no onset is given. A clear window, in which it stays under 1 just above the plasmon, is looked for only where the plasmon lies under 5 eV.", "At 633 nm, depending on the polarisation, it reflects 74% across c and 77% along c, a contrast of 3 points.", "The absorption of a small sphere of it in water has no strong, clear peak between 0.5 and 5 eV, but rises to 105 μm² per μm³ by 5 eV. The sphere's plasmon needs ε₁ near −3.5 and a small ε₂."]}, "run_times": {"this_property": ["r²SCAN single point with independent-particle optics (4 atoms, 864 k-points, 53 bands, k·p interpolation between the k-points): 33 s on 4 vCPUs (AMD EPYC)."]}}